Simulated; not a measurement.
{"formula": "PdAgAuIn", "space_group": "F-43m", "property": "Mössbauer parameters", "of": {"nucleus": "197Au"}, "method": {"name": "r²SCAN", "program": "dft", "known_error": "In our tests on ten salts, and no alloy, its splittings missed the measured ones by 0.4 mm/s on average, and by as much where they were small."}, "notes": ["The parameters are for atoms at rest. They are calculated with harder PAW data than usual. Velocities are for the γ ray of 77.3 keV.", "The values leave out spin–orbit coupling."], "values": {"sites": {"Au": {"isomer_shift_mm_per_s": null, "quadrupole_splitting_mm_per_s": 0}}}, "structure": {"cell": {"a": 6.536}, "sites": [["Pd", "4a", 0, 0, 0], ["Ag", "4c", 0.25, 0.25, 0.25], ["Au", "4b", 0.5, 0.5, 0.5], ["In", "4d", 0.75, 0.75, 0.75]], "relaxed_in": "r²SCAN", "starting_structure": "a calculated one from the Open Quantum Materials Database"}, "ground_state": {"method": "r²SCAN", "program": "dft", "energy_above_hull_meV_per_atom": 41, "magnetic_order": "none"}, "notes_on_the_results": {"notes": ["At Au the isomer shift comes out as +1.43 mm/s.", "By Löwdin's projections, Au's d orbitals hold 9.70 electrons. These counts move charge from anions to cations, so they compare only between sites with like neighbours, and to about 0.03 electron.", "The isomer shift is against a source in Pt, from the density at the nucleus by a straight line that is fitted to the measured shifts of 12 sites. It misses those by nearly a fifth of their range, so the shift isn't given as a value."]}, "run_times": {"this_property": ["r²SCAN single point with electric field gradients, 2 runs (4 atoms, 800 eV cutoff): 71 s (18×18×18 k-mesh) and 2.3 min (24×24×24 k-mesh) on 4 vCPUs (Intel Xeon).", "r²SCAN single point (4 atoms, 15×15×15 k-mesh): 32 s on 4 vCPUs (Intel Xeon).", "Together these used 16 vCPU-minutes."]}}